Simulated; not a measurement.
{"formula": "CaSb2F12", "space_group": "P-1", "property": "large polarons", "method": {"name": "r²SCAN+rVV10, by Fröhlich's model and Feynman's solution of it, from the band masses, the Born charges and the vibrations at Γ, with the response to a field in r²SCAN", "program": "dft", "known_error": "In our tests on six simple semiconductors and halides, the electrons' coupling lay within 20% of the value that follows from measurements in five (listed by Devreese, arXiv:cond-mat/0004497) and was half of it in CuCl (whose measured phonon we took from memory), and holes, edges of d or f bands and compounds of Pb, Bi or Po weren't tested."}, "notes": ["Spin–orbit coupling is left out. Where an edge is made of the levels of Sb, other than s levels, it can change that carrier's mass severalfold, and the other values change with the mass.", "Masses are in electron masses, at the polar phonons' energy from each band edge, and α is the Fröhlich coupling. The model leaves out short-range forces, which can trap a carrier whatever its α.", "Here k is in the reciprocal vectors of the cell that is given.", "The remaining notes are on the crystal's structure and ground state.", "The gap of a halide in r²SCAN+rVV10 is typically 25 to 35% too narrow, by our tests."], "structure": {"cell": {"a": 5.076, "b": 5.645, "c": 8.608, "alpha": 105.23, "beta": 90.65, "gamma": 115.41}, "sites": [["Ca", "1a", 0, 0, 0], ["Sb", "2i", 0.2349, 0.4784, 0.7255], ["F", "2i", 0.1685, 0.741, 0.2862], ["F", "2i", 0.1938, 0.7225, 0.629], ["F", "2i", 0.2155, 0.7169, 0.9308], ["F", "2i", 0.2929, 0.2723, 0.8587], ["F", "2i", 0.2928, 0.2584, 0.5413], ["F", "2i", 0.3472, 0.2907, 0.216]], "relaxed_in": "r²SCAN+rVV10", "starting_structure": "a guess, made by putting other elements into another crystal's structure, and relaxing or resizing it with learned potentials"}, "values": {"electron_frohlich_coupling": 4.97, "electron_polaron_binding_meV": 215, "electron_polaron_mass_m_e": 3.3, "hole_frohlich_coupling": null, "hole_polaron_binding_meV": null, "hole_polaron_mass_m_e": null, "mean_longitudinal_polar_phonon_meV": 40}, "ground_state": {"method": "r²SCAN+rVV10", "program": "dft", "energy_above_hull_meV_per_atom": 0, "magnetic_order": "none"}, "notes_on_the_results": {"notes": ["ε∞ is 2.06 and ε₀ is 4.80, and 1/ε∞ − 1/ε₀, as a mean over directions, is 0.276. The longitudinal polar modes that screen most lie between 20 and 88 meV. One mean stands for them only roughly.", "Electrons, at Γ: the conductivity mass is 0.85, and α uses ⟨√m⟩² = 0.85. Summed over the polar modes, α is 4.97, and with a mean phonon of 40 meV the length √(ħ/2mω) is 10.5 Å. The polaron is bound by 215 meV, and its mass is 3.3.", "Holes, at a point near k = (0.33, −0.25, 0): their bands are flat in some direction, so they have no mass, and the model doesn't apply."]}, "run_times": {"this_property": ["r²SCAN+rVV10 finite-difference Γ-point phonons with their ground state (15 atoms, 48 k-points): 4.5 min on 16 vCPUs (Intel Xeon).", "r²SCAN DFPT permittivity and Born charges with their ground state (15 atoms, 48 k-points, further k-points of its own for the field's response): 14 s on 16 vCPUs (AMD EPYC).", "r²SCAN+rVV10 single point with band energies, 4 runs (15 atoms, 48 k-points): from 5 s (bands at 30 k-points) to 26 s (bands at 393 k-points) on 16 vCPUs, summing to 45 s.", "r²SCAN+rVV10 single point with band energies (15 atoms, 48 k-points, bands at 1 k-point): 12 s on 4 vCPUs (Intel Xeon).", "Together these used 88 vCPU-minutes."]}}